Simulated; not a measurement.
{"formula": "K2SeS3", "space_group": "P2_1/c", "property": "electric field gradients and quadrupole couplings", "method": {"name": "r²SCAN+rVV10", "program": "dft", "known_error": "In our tests on 74 crystals, 83 quadrupole couplings of various elements lay typically 10% from the measured ones, and within 25% four times in five, though small ones can be far off."}, "notes": ["The gradients are for atoms at rest. Vzz is the tensor's principal value of largest size. A coupling is the size of eQVzz/h, for the isotope's tabulated quadrupole moment Q (Stone, IAEA, INDC(NDS)-0833, 2021). A site's number counts its element's sites in the structure's order.", "The remaining notes are on the crystal's structure and ground state.", "The gap in r²SCAN+rVV10 is typically 20 to 30% too narrow, by our tests."], "caution": "The crystal's structure or ground state is in some doubt; see the notes after the results.", "values": {"sites": {"K1": {"Vzz_1e21_V_per_m2": -1.88, "asymmetry": 0.45, "Vzz_axis": "at 20° to its shortest bond (to S)", "isotope": "39K", "quadrupole_coupling_size_MHz": 2.74, "highest_NQR_line_MHz": 1.41}, "K2": {"Vzz_1e21_V_per_m2": -0.6, "asymmetry": 0.56, "Vzz_axis": "at 24° to its shortest bond (to S)", "isotope": "39K", "quadrupole_coupling_size_MHz": 0.868, "highest_NQR_line_MHz": 0.456}, "Se": {"Vzz_1e21_V_per_m2": -28.3, "asymmetry": 0.09}, "S1": {"Vzz_1e21_V_per_m2": 26.6, "asymmetry": 0.05, "isotope": "33S", "quadrupole_coupling_size_MHz": 44.7, "highest_NQR_line_MHz": 22.4}, "S2": {"Vzz_1e21_V_per_m2": 25.8, "asymmetry": 0.01, "isotope": "33S", "quadrupole_coupling_size_MHz": 43.3, "highest_NQR_line_MHz": 21.7}, "S3": {"Vzz_1e21_V_per_m2": 25.9, "asymmetry": 0.0, "isotope": "33S", "quadrupole_coupling_size_MHz": 43.4, "highest_NQR_line_MHz": 21.7}}}, "structure": {"cell": {"a": 6.298, "b": 9.095, "c": 14.215, "beta": 115.63}, "sites": [["K", "4e", 0.0155, 0.1008, 0.2512], ["K", "4e", 0.3425, 0.629, 0.5847], ["Se", "4e", 0.2731, 0.1917, 0.5785], ["S", "4e", 0.0567, 0.6474, 0.9114], ["S", "4e", 0.1809, 0.1656, 0.9402], ["S", "4e", 0.4764, 0.1659, 0.2131]], "relaxed_in": "r²SCAN+rVV10", "starting_structure": "a guess, made by putting other elements into another crystal's structure, and relaxing or resizing it with learned potentials"}, "ground_state": {"method": "r²SCAN+rVV10", "program": "dft", "energy_above_hull_meV_per_atom": 50, "magnetic_order": "none"}, "notes_on_the_results": {"notes": ["The remaining notes are on the crystal's structure and ground state.", "The crystal's relaxation moved far from the starting structure."]}, "run_times": {"this_property": ["r²SCAN+rVV10 single point with electric field gradients (24 atoms, 48 k-points): 27 s on 16 vCPUs (Intel Xeon)."]}}